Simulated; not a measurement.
{"title": "an adsorbed Ti atom taking Cl from the terrace, and leaving as TiCl, on Ti(0001) with 1 Cl on the cell's terrace", "sort": "a metal adatom's uptake of a ligand, and its desorption", "process": "chemical etching, by neutral molecules or atoms in a vacuum, with no ions, light or solvent", "equation": "*Ti + *Cl → TiCl(g)", "notation": "A star marks an atom or group that is bound to the metal, and (g) one molecule in the gas. The adatom is written with every ligand that touches it, whether or not that also touches the terrace.", "surface": "Ti(0001), with one Ti adatom as *Ti, and 1 further Cl on the terrace in each cell (0.8 per nm²). A learned potential relaxed 240 arrangements, and DFT 3 of the lowest that have just those ligands on the adatom, a further Cl near it and a whole terrace. The lowest that kept those ligands and the terrace in DFT is used, and another form may be lower.", "series": [{"series": "A metal's adatom takes a ligand from the terrace and desorbs (the element that it takes: Cl; the atoms of that element that it already has: 0; its other ligands, which are O atoms: 0; the atoms of that element on the cell's terrace: 1)", "what_changes": "the metal and its face", "here": "Ti on Ti(0001)"}, {"series": "A metal's adatom takes a ligand from the terrace and desorbs (the metal and its face: Ti on Ti(0001); the atoms of that element that it already has: 0; its other ligands, which are O atoms: 0; the atoms of that element on the cell's terrace: 1)", "what_changes": "the element that it takes", "here": "Cl"}, {"series": "A metal's adatom takes a ligand from the terrace and desorbs (the metal and its face: Ti on Ti(0001); the element that it takes: Cl; its other ligands, which are O atoms: 0; the atoms of that element on the cell's terrace: 1)", "what_changes": "the atoms of that element that it already has", "here": 0}], "method": {"slab": "The slab was cut from the bulk crystal, with 4 atomic layers. The lowest 2 are held at the bulk's places. For this record DFT relaxed all but the 32 held atoms of the slab's 66 (Ti₆₅Cl), in a periodic cell of 11.71 by 11.71 Å at 120° (1.19 nm²) that is 22.5 Å high.", "dft": "Plane-wave PAW DFT, with a cutoff of 510 eV (around which the plane waves fade out), a 3×3 mesh of k-points centred on Γ, Gaussian smearing of 0.2 eV and a dipole correction. Each gas is one molecule in a box, at the same cutoff. Structures were converged on r²SCAN+rVV10's own forces, to 0.03 eV/Å unless a doubt says otherwise, by our optimiser, in which a learned potential only chooses the next point. Each energy is then a single point with a search for lower electronic states, magnetic ones included. That search keeps the metal's magnetic order. The values on a finer k-mesh are single points on the same structures.", "search": "Paths were searched with the potential PET-MAD (PET-MAD-S 1.6, learned from r²SCAN without spin), with D3(BJ) added. From 2 choices of reacting atoms it relaxed 100 poses with the bonds half made, tried to climb from 10 of them to saddles, and drove the bonds from 10 other starts, and found 10 paths, repeats included. The choices were of these sorts: with Cl pulled along the terrace; with Cl pulled off the terrace. 3 of the lowest paths were then tried in DFT. The record gives the lowest, preferring those without side reactions. Each saddle has a negative curvature in DFT, and was followed down on both sides. A lower path, or another reaction altogether, may exist. Beside those counts, a second search from 26 new starts, with another learned potential, offered DFT two further paths. Lastly, a learned potential tried 148 hops, turns and uptakes, in search of a lower route, with any minima that the terrace's symmetry or an exchange of like atoms relates taken as one. That gave none that DFT confirmed as clearly lower.", "zero_point_terms": "They are harmonic, from the vibrations of 10 atoms at and around the reacting bonds, with all the others held.", "warnings": "The optimiser's points go through the program's interface for dynamics, which can warn of a trajectory's energy whenever the search jumps to an unrelated structure. A real change of electronic state at a given structure shows against its single point, and is then listed as a doubt."}, "known_errors": ["This sort of step hasn't been checked against measurements. In a related check of 14 measured bonds of H, O, Cl and I atoms to metals, r²SCAN+rVV10 overbound by a mean 12% (28% in the four with a halogen), where RPBE erred by 5%.", "In 25 such steps whose site and path were searched again, from other seeds and harder, the barrier moved by a mean 0.09 eV (16%). It fell by 0.1 to 0.2 eV in four, and rose by 0.1 to 0.5 eV in six. ", "Energies are electronic ones, extrapolated to no smearing, with no zero-point, thermal or entropy terms and no spin–orbit coupling. They hold for this slab and coverage, and the slab's size wasn't varied for this case.", "The adatom stands for one that a step edge, an ion or earlier etching has supplied, and the cost of making it isn't included. Real metals often etch through a thicker reacted layer, or as dimers and trimers, which weren't calculated."], "doubts": ["The leaving molecule has an open shell, for which semilocal DFT without spin–orbit coupling is less sure. That bears only on the energies to the gas."], "reacting_bonds": {"mechanism_searched": "The adatom binds one more Cl, which may also stay bound to the terrace. The path ends at the adsorbed TiCl, if that has a minimum, and the desorption is then given only as an energy.", "bonds_to_form": ["Ti65–Cl66"], "bonds_free_to_break_or_stay": ["Ti62–Cl66", "Ti61–Cl66"]}, "outcome": "One saddle was found on the path. The step's largest rise is from the surface before the step to the products apart. The barrier's saddle is that of the approach across the terrace, with the new bond's atoms still 4.0 Å apart. At the path's end the new ligand is on 3 terrace atoms.", "values": [{"quantity": "barrier", "definition": "The energy of the saddle less that of the surface before the step.", "eV": {"r²SCAN+rVV10": 0.22, "rev-vdW-DF2": 0.16, "RPBE": 0.18, "r²SCAN+rVV10 on a finer k-mesh": 0.22}, "agreement": "The slab's 2 methods with dispersion span 0.06 eV, or 27% of r²SCAN+rVV10's value.", "zero_point_term_to_add_eV": {"r²SCAN+rVV10": -0.01}}, {"quantity": "reverse barrier", "definition": "The energy of the saddle less that of the path's end.", "eV": {"r²SCAN+rVV10": 0.18, "rev-vdW-DF2": 0.09, "RPBE": 0.1, "r²SCAN+rVV10 on a finer k-mesh": 0.18}, "agreement": "The slab's 2 methods with dispersion span 0.09 eV, or 50% of r²SCAN+rVV10's value.", "zero_point_term_to_add_eV": {"r²SCAN+rVV10": 0.0}}, {"quantity": "largest rise", "definition": "Each method's own largest rise from one state to a later one, between the reactants and the products, among the states that it calculated. In r²SCAN+rVV10 it's from the surface before the step to the products apart.", "eV": {"r²SCAN+rVV10": 4.54, "rev-vdW-DF2": 4.94, "RPBE": 3.98, "r²SCAN+rVV10 on a finer k-mesh": 4.54}, "agreement": "The slab's 2 methods with dispersion span 0.40 eV, or 9% of r²SCAN+rVV10's value.", "zero_point_term_to_add_eV": {"r²SCAN+rVV10": -0.04}}, {"quantity": "reaction energy", "definition": "The energy of the products apart less that of the surface before the step. It's negative where the step releases energy. The surface after was relaxed from this path's end, and may not be in its lowest form.", "eV": {"r²SCAN+rVV10": 4.54, "rev-vdW-DF2": 4.94, "RPBE": 3.98, "r²SCAN+rVV10 on a finer k-mesh": 4.54}, "agreement": "The slab's 2 methods with dispersion agree on the sign, and span 0.40 eV, or 9% of r²SCAN+rVV10's value. RPBE, without dispersion, has the same sign as r²SCAN+rVV10.", "zero_point_term_to_add_eV": {"r²SCAN+rVV10": -0.04}}, {"quantity": "reaction energy before anything leaves", "definition": "The energy of the path's end less that of the surface before the step. The path's end may not be the adsorbed product's lowest form.", "eV": {"r²SCAN+rVV10": 0.04, "rev-vdW-DF2": 0.08, "RPBE": 0.08, "r²SCAN+rVV10 on a finer k-mesh": 0.04}, "zero_point_term_to_add_eV": {"r²SCAN+rVV10": 0.0}}, {"quantity": "desorption energy of what leaves", "definition": "The energy of the products apart less that of the path's end. It includes the surface's relaxation afterwards, and no barrier to it was searched for. The path's end may not be the adsorbed product's lowest form.", "eV": {"r²SCAN+rVV10": 4.5, "rev-vdW-DF2": 4.86, "RPBE": 3.9, "r²SCAN+rVV10 on a finer k-mesh": 4.5}, "agreement": "The slab's 2 methods with dispersion agree on the sign, and span 0.36 eV, or 8% of r²SCAN+rVV10's value. RPBE, without dispersion, has the same sign as r²SCAN+rVV10.", "zero_point_term_to_add_eV": {"r²SCAN+rVV10": -0.04}}], "rate_constants": {"about": "log₁₀ of rates in s⁻¹ over one saddle at one site, by harmonic transition-state theory. Each takes its method's energies, and r²SCAN+rVV10's quantum vibrations of the atoms that the zero-point terms cover, with those under 50 cm⁻¹ raised to that. The spread is that of the methods with dispersion. It isn't the whole error, since tunnelling, other paths, anharmonic motion and the other atoms' entropy are left out. None is given where a barrier is too low for the theory, or from a molecule that the method binds by under 3kT. They haven't been checked against measurements, and aren't rates of growth or etching.", "tables": [{"of": "From the surface before the step over the saddle. The products lie above this saddle, so the whole step can be far slower.", "rates": [{"celsius": 25, "log10_per_second": {"r²SCAN+rVV10": 8.7, "rev-vdW-DF2": 9.7, "RPBE": 9.4}, "spread_in_decades": 1.0}, {"celsius": 250, "log10_per_second": {"r²SCAN+rVV10": 10.3, "rev-vdW-DF2": 10.9, "RPBE": 10.7}, "spread_in_decades": 0.6}, {"celsius": 600, "log10_per_second": {"r²SCAN+rVV10": 11.2, "rev-vdW-DF2": 11.5, "RPBE": 11.4}, "spread_in_decades": 0.3}]}, {"of": "Backwards from the path's end over the saddle.", "rates": [{"celsius": 25, "log10_per_second": {"r²SCAN+rVV10": 9.5, "rev-vdW-DF2": 11.1, "RPBE": 10.8}, "spread_in_decades": 1.6}, {"celsius": 250, "log10_per_second": {"r²SCAN+rVV10": 10.8, "rev-vdW-DF2": 11.7, "RPBE": 11.6}, "spread_in_decades": 0.9}, {"celsius": 600, "log10_per_second": {"r²SCAN+rVV10": 11.5, "rev-vdW-DF2": 12.1, "RPBE": 12.0}, "spread_in_decades": 0.6}]}]}, "notes": ["Where two minima follow each other on the path, the saddle between them wasn't located. They can differ in conformation or in bonding.", "A separate search found no form of the adsorbed product that lies more than 0.05 eV below the path's end in r²SCAN+rVV10.", "rev-vdW-DF2's values are less sure, since the program warned of the surface before the step, the saddle, the path's end and the surface after the step (unconfirmed state).", "In rev-vdW-DF2 the atoms' moments differ much from r²SCAN+rVV10's in the surface before the step, the saddle, the path's end and the surface after the step.", "In RPBE the atoms' moments differ much from r²SCAN+rVV10's in the surface before the step, the saddle, the path's end and the surface after the step."], "states": {"about": "All of these are r²SCAN+rVV10's, unless a key names another method. An atom's number is its place in the cell, and a bonded neighbour is any atom within about 1.3 times the sum of the covalent radii, which at a saddle can be a mere contact. Energies count from the surface before the step, with any arriving gas far away. An imaginary wavenumber is from DFT's curvature along a direction that the optimiser's model gave, so its size is a lower limit. Bader's charges are left out where their basins were doubtful, and on a slab with covalent bonds between like atoms, where their signs can mislead. Löwdin's are on another scale, and are too positive by the electrons that their orbitals miss, as their mean shows. Atoms' moments are Hirshfeld's. Where a molecule has no bound empty level, its LUMO is a state of its box. A d band's centre is taken from 10 eV below the Fermi level to 5 eV above. The dipole is the whole cell's, and is positive where its positive end is on top.", "in_order": [{"state": "the surface before the step", "is": "a minimum", "energy_eV": 0.0, "lengths_Å": {"Ti65–Cl66": 4.55, "Ti62–Cl66": 2.51, "Ti61–Cl66": 2.49}, "bonded_neighbours_Å": {"Ti61": "Cl66 2.49, 9 Ti at 2.79 to 3.07", "Ti62": "Cl66 2.51, 9 Ti at 2.79 to 3.02", "Ti65": "Ti55 2.30, Ti59 3.32, Ti60 3.33, Ti56 3.37, Ti50 3.40, Ti54 3.41", "Cl66": "Ti61 2.49, Ti62 2.51, Ti50 2.52"}, "loewdin_charges_e": {"Ti61": 0.29, "Ti62": 0.28, "Ti65": 0.23, "Cl66": -0.33, "mean of all atoms": 0.17}, "moments_muB": {"cell": 6.44, "Ti61": -1.19, "Ti62": -1.19, "Ti65": 1.56, "Cl66": -0.14}, "work_function_eV": 3.69, "d_band_centres_from_the_fermi_level_eV": {"Ti61": 0.94, "Ti62": 0.94, "Ti65": 1.22}, "cell's_moment_by_method_muB": {"r²SCAN+rVV10": 6.4, "rev-vdW-DF2": 13.3, "RPBE": 7.3}, "dipole_e_Å": 0.26}, {"state": "the path's start", "is": "a minimum", "energy_eV": 0.0, "lengths_Å": {"Ti65–Cl66": 4.55, "Ti62–Cl66": 2.51, "Ti61–Cl66": 2.49}}, {"state": "the saddle", "is": "a saddle", "energy_eV": 0.22, "lengths_Å": {"Ti65–Cl66": 3.99, "Ti62–Cl66": 2.44, "Ti61–Cl66": 3.15}, "angles_deg": {"Ti62–Cl66–Ti65": 120, "Ti61–Cl66–Ti65": 121}, "imaginary_wavenumber_per_cm": 77, "bonded_neighbours_Å": {"Ti61": "9 Ti at 2.80 to 3.05", "Ti62": "Cl66 2.44, 9 Ti at 2.74 to 3.19", "Ti65": "Ti55 2.31, Ti59 3.21, Ti60 3.29, Ti54 3.33, Ti56 3.42", "Cl66": "Ti62 2.44, Ti50 2.46, Ti51 2.91"}, "loewdin_charges_e": {"Ti61": 0.26, "Ti62": 0.24, "Ti65": 0.23, "Cl66": -0.35, "mean of all atoms": 0.17}, "moments_muB": {"cell": 6.7, "Ti61": -1.35, "Ti62": -1.04, "Ti65": 1.54, "Cl66": -0.1}, "work_function_eV": 3.68, "dipole_e_Å": 0.27, "other_bonds_since_the_reactants": "Ti51–Cl66 formed"}, {"state": "intermediate 1", "is": "a minimum", "energy_eV": 0.09, "lengths_Å": {"Ti65–Cl66": 3.43, "Ti62–Cl66": 2.53, "Ti61–Cl66": 3.93}, "other_bonds_since_the_reactants": "Ti51–Cl66 formed"}, {"state": "the path's end", "is": "a minimum", "energy_eV": 0.04, "lengths_Å": {"Ti65–Cl66": 2.62, "Ti62–Cl66": 2.73, "Ti61–Cl66": 4.08}, "bonded_neighbours_Å": {"Ti61": "9 Ti at 2.75 to 3.03", "Ti62": "Cl66 2.73, 9 Ti at 2.81 to 3.00", "Ti65": "Ti55 2.33, Ti51 3.03, Ti50 3.04, Ti56 3.37, Ti54 3.37, Cl66 2.62", "Cl66": "Ti51 2.55, Ti50 2.55, Ti65 2.62, Ti62 2.73"}, "loewdin_charges_e": {"Ti61": 0.2, "Ti62": 0.28, "Ti65": 0.31, "Cl66": -0.34, "mean of all atoms": 0.17}, "moments_muB": {"cell": 6.15, "Ti61": -1.49, "Ti62": -1.32, "Ti65": 1.46, "Cl66": -0.07}, "work_function_eV": 3.73, "dipole_e_Å": 0.23, "other_bonds_since_the_reactants": "Ti51–Cl66 formed"}, {"state": "the surface after the step", "is": "a minimum", "bonded_neighbours_Å": {"Ti61": "9 Ti at 2.77 to 2.93", "Ti62": "9 Ti at 2.77 to 2.93"}, "loewdin_charges_e": {"Ti61": 0.2, "Ti62": 0.2, "mean of all atoms": 0.18}, "moments_muB": {"cell": 0.58, "Ti61": -1.5, "Ti62": -1.5}, "work_function_eV": 4.06, "cell's_moment_by_method_muB": {"r²SCAN+rVV10": 0.6, "rev-vdW-DF2": 13.9, "RPBE": 1.9}, "dipole_e_Å": 0.01}, {"state": "the leaving gas", "is": "a molecule of TiCl", "lengths_Å": {"Ti65–Cl66": 2.25}, "bonded_neighbours_Å": {"Ti65": "Cl66 2.25", "Cl66": "Ti65 2.25"}, "bader_charges_e": {"Ti65": 0.71, "Cl66": -0.71}, "loewdin_charges_e": {"Ti65": 0.57, "Cl66": -0.47, "mean of all atoms": 0.05}, "moments_muB": {"molecule": 3.0, "Ti65": 2.97}, "homo_lumo_gap_eV": {"r²SCAN+rVV10": 1.63}}]}, "structures": {"about": "Positions in Å of the reacting groups and the atoms that hold them, with the vacuum along +z. The minima and saddles are r²SCAN+rVV10's. The slab is periodic in its plane, so two bonded atoms may be printed a cell apart.", "the path's start": "Ti50 0.08 3.46 13.09; Ti51 -1.36 5.97 13.01; Ti54 2.86 3.46 13.02; Ti55 1.46 5.92 12.57; Ti56 0.04 8.38 13.02; Ti59 4.29 5.92 13.05; Ti60 2.89 8.36 13.01; Ti61 -1.47 0.80 13.08; Ti62 -2.94 3.42 13.01; Ti65 1.52 5.98 14.88; Cl66 -1.48 2.55 14.85", "the saddle": "Ti50 0.17 3.45 13.03; Ti51 -1.34 5.86 13.15; Ti54 2.92 3.47 13.02; Ti55 1.48 5.91 12.56; Ti56 0.02 8.33 13.04; Ti59 4.30 5.95 13.02; Ti60 2.88 8.38 13.02; Ti61 -1.48 0.89 13.08; Ti62 -3.01 3.45 12.94; Ti65 1.66 5.94 14.86; Cl66 -1.49 3.50 14.85", "the path's end": "Ti50 0.09 3.44 13.02; Ti51 -1.37 5.97 13.03; Ti54 2.86 3.48 13.03; Ti55 1.45 5.91 12.56; Ti56 0.05 8.34 13.03; Ti59 4.32 5.92 13.05; Ti60 2.89 8.39 13.05; Ti61 -1.46 0.84 12.98; Ti62 -2.87 3.41 13.06; Ti65 1.05 5.68 14.84; Cl66 -1.22 4.37 15.00"}, "notes_on_the_results": {"doubts": ["This slab's lowest state is magnetic in r²SCAN+rVV10, and more weakly so in RPBE, which wasn't checked against a measurement."]}, "run_times": ["search for an adatom's site with the learned potential PET-MAD and D3(BJ), 2 runs (66 atoms): 308 to 414 s each on 16 vCPUs (AMD EPYC).", "r²SCAN+rVV10 relaxation, with the learned potential PET-MAD choosing the steps, 10 runs (64 to 66 atoms): 403 to 1,200 s each on 32 vCPUs (AMD EPYC, AMD EPYC 9755, Intel Xeon).", "r²SCAN+rVV10 single point, with a search for lower electronic states, 13 runs (64 to 66 atoms): 238 to 666 s each on 32 vCPUs (AMD EPYC, AMD EPYC 9755, Intel Xeon).", "r²SCAN+rVV10 relaxations of a molecule in the DFT code, from several shapes and spins (2 atoms): 354 s on 8 vCPUs (AMD EPYC).", "search for the step's paths with the learned potential PET-MAD and D3(BJ) (66 atoms): 630 s on 16 vCPUs (AMD EPYC).", "starts for a second search with the learned potential PET-MAD and D3(BJ) (66 atoms): 160 s on 8 vCPUs (AMD EPYC).", "searches for saddles and their ends with a learned potential, and not DFT, 6 runs (66 atoms): 3 to 45 s each on one shared H100.", "single points on a second search's paths with the learned potential PET-MAD and D3(BJ) (66 atoms): 51 s on 4 vCPUs (Intel Xeon).", "r²SCAN+rVV10 search for saddles and their ends in the DFT code, with the learned potential PET-MAD choosing the steps (66 atoms): 3,316 s on 32 vCPUs (AMD EPYC).", "r²SCAN+rVV10 relaxation of a molecule in the DFT code, with the learned potential PET-MAD choosing the steps, 2 runs (2 atoms): 111 to 150 s each on 8 vCPUs (AMD EPYC).", "r²SCAN+rVV10 single point of a molecule in the DFT code, with a search for lower electronic states, 3 runs (2 atoms): 103 to 150 s each on 8 vCPUs (AMD EPYC).", "rev-vdW-DF2 single point of a molecule in the DFT code, with a search for lower electronic states (2 atoms): 52 s on 8 vCPUs (AMD EPYC).", "RPBE single point of a molecule in the DFT code, with a search for lower electronic states (2 atoms): 92 s on 8 vCPUs (Intel Xeon).", "rev-vdW-DF2 single point, with a search for lower electronic states, 2 runs (66 atoms): 1,194 to 2,274 s each on 32 vCPUs (AMD EPYC 9755, Intel Xeon).", "RPBE single point, with a search for lower electronic states, 2 runs (66 atoms): 453 to 658 s each on 32 vCPUs (AMD EPYC 9755, Intel Xeon).", "r²SCAN+rVV10 single point, with a search for lower electronic states, 2 runs (66 atoms): 555 to 1,898 s each on 60 vCPUs (Intel Xeon).", "rev-vdW-DF2 single points on 3 structures in the DFT code, with a search for lower electronic states (66 atoms): 5,726 s on 32 vCPUs (Intel Xeon).", "RPBE single points on 3 structures in the DFT code, with a search for lower electronic states (66 atoms): 2,307 s on 32 vCPUs (Intel Xeon).", "r²SCAN+rVV10 single points on 3 structures in the DFT code, with a search for lower electronic states (66 atoms): 6,864 s on 60 vCPUs (Intel Xeon).", "r²SCAN+rVV10 force constants by finite differences in the DFT code, 4 runs (64 to 66 atoms): 1,445 to 2,910 s each on 32 vCPUs (AMD EPYC).", "r²SCAN+rVV10 force constants by finite differences in the DFT code (2 atoms): 631 s on 8 vCPUs (Intel Xeon).", "relaxations with a learned potential, and not DFT (66 atoms): 1 s on one shared H100.", "r²SCAN+rVV10 rough relaxation of a proposed saddle across its mode in the DFT code, with the learned potential PET-MAD choosing the steps, 5 runs (66 atoms): 636 to 1,868 s each on 32 vCPUs (AMD EPYC 9755).", "r²SCAN+rVV10 rough relaxation of a proposed minimum in the DFT code, with the learned potential PET-MAD choosing the steps, 3 runs (66 atoms): 1,094 to 1,484 s each on 32 vCPUs (AMD EPYC 9755, Intel Xeon 6975P-C)."]}